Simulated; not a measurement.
{"formula": "Hf3GeAs2", "space_group": "Immm", "property": "plasma frequency and Fermi velocity", "method": {"name": "r²SCAN", "program": "The DFT code and BoltzTraP2 26.3.1", "known_error": "In our tests on 28 metals, its plasma frequencies missed the measured ones by 13% in the median and were mostly too high, most of all in the magnets Fe and FeSn, at 1.7 and 2.6 times the measured."}, "notes": ["BoltzTraP2 interpolated the bands from 290 irreducible k-points. The sums over the Fermi surface are at 300 K, without spin–orbit coupling. The plasma frequency is Drude's, unscreened. All electrons are taken to have one mean free path λ, which isn't calculated. Correlations that make electrons heavier are left out."], "structure": {"cell": {"a": 3.822, "b": 5.4, "c": 11.48}, "sites": [["Hf", "2a", 0, 0, 0], ["Hf", "4i", 0, 0, 0.3368], ["Ge", "2d", 0.5, 0, 0.5], ["As", "4j", 0.5, 0, 0.1675]], "relaxed_in": "r²SCAN", "starting_structure": "a calculated one from the Alexandria database"}, "values": {"plasma_frequency_eV": 5.49, "rms_fermi_velocity_1e5_m_per_s": 7.68, "resistivity_times_mean_free_path_1e-16_ohm_m2": 12.9, "lowest_plasma_frequency_eV": 5.25, "highest_plasma_frequency_eV": 5.77, "resistivity_times_mean_free_path_along_best_axis_1e-16_ohm_m2": 12.2, "resistivity_times_mean_free_path_along_worst_axis_1e-16_ohm_m2": 13.6}, "ground_state": {"method": "r²SCAN", "program": "dft", "energy_above_hull_meV_per_atom": 46, "magnetic_order": "none"}, "notes_on_the_results": {"notes": ["The plasma frequency is 5.77 eV along b, 5.44 along a and 5.25 along c, with a root mean square of 5.49. On their own k-mesh, these sums have 0.39 states per eV and atom at the Fermi level.", "The resistivity times λ is 12.2 × 10⁻¹⁶ Ω m² along b, 13.0 along a and 13.6 along c, with a harmonic mean of 12.9."]}, "run_times": {"this_property": ["r²SCAN single point with band energies (6 atoms, 432 k-points, bands at 110 k-points): 17 s on 4 vCPUs (AMD EPYC).", "r²SCAN single point with band energies, 2 runs (6 atoms, 432 k-points): 8 s (bands at 290 k-points) and 11 s (bands at 320 k-points) on 16 vCPUs (AMD EPYC).", "BoltzTraP2, band interpolation and Boltzmann transport, 2 runs (6 atoms, 9 bands): 19 s (110 irreducible k-points) and 21 s (290 irreducible k-points) on 4 vCPUs (AMD EPYC).", "Together these used 8.9 vCPU-minutes."]}}